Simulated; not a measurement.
{"material": "TiGe₂ on N-terminated diamond(111)", "family": "contacts to diamond", "design": {"semiconductor": "diamond", "face": "(111)", "contact": "TiGe2", "termination": "N"}, "name": "TiGe₂ on N-terminated diamond(111)", "semiconductor": "diamond", "semiconductor_face": "(111)", "contact": "TiGe2", "contact_structure": "C54", "contact_space_group": "Fddd", "spin": "none, so any magnetic order is left out", "terminating_element": "N", "segregated_element": null, "method": "Periodic cells of alternating semiconductor and contact, each with two interfaces and its own orientation of the contact, which takes the strain. The learned potential PET-MAD chose each cell's endings and arrangement. Our DFT code then relaxed all but the semiconductor's middle in r²SCAN (PAW, 480 eV). A barrier joins r²SCAN's Fermi level to the bulk's HSE06 band edges through the electrostatic potential in that middle, with spin–orbit coupling in the valence edge. It and the interface energy are means of the cell's two interfaces. The interface energy is against the bulk semiconductor and the strained contact, whose strain energy is the learned potential's, at the chemical potentials given, which are in the middle of any range that is left free, and against the pure element for any added atoms. That with no reservoir has each cell at the potentials that favour it least, of those that the two crystals allow. A relaxation has settled once its forces are under 0.12 eV/Å and the next step promises under 0.03 eV, or once they are under 0.35 eV/Å and two steps have gained under 0.03 eV.", "check_against_measurements": {"summary": "This method failed its comparison with measurements on such contacts. Against published hole barriers of 38 contacts on bare or terminated diamond, it was 0.62 eV off (root mean square), and 0.31 eV too high on average. The difference between two contacts or terminations was 0.66 eV off, which ties with the 0.67 eV of predicting none. Compounds and interface energies are unchecked. That comparison came before terminated faces were made to keep their order, and a rerun of most of those cases was no better. The calculated gap is 5.30 eV, against a measured 5.47 (as quoted by Baumann and Nemanich, Journal of Applied Physics 83, 2072, 1998). So these values are this method's, and aren't known to be a real contact's.", "properties": {}}, "notes": ["with one cell, the barrier is that of the arrangement found, and another search could give a different one", "every interface is clean and at 0 K; the search lets the outer 3 to 4 Å of each crystal mix, which for a reactive metal can take up most or all of the contact, as that may be only 11 Å thick", "the search is short and can miss the lowest arrangement, and the barriers have no image lowering or band bending", "the k-mesh is shifted to leave out the zone's centre, so states at a band's very edge aren't sampled; a negative barrier means that the Fermi level lies in the band, and its size is rough", "VASP supplied the band edges' small steps from the k-mesh to the true extrema, and the spin–orbit shift", "each face has one terminating atom for each of its outer atoms, and the search favoured arrangements that keep that layer on it under the contact"], "caution": "Some of these results are doubtful; see the notes after them.", "electron_barrier_eV": 0.48, "hole_barrier_eV": 4.82, "hse06_band_gap_eV": 5.3, "interface_energy_J_per_m2": 4.61, "interface_energy_with_no_reservoir_J_per_m2": 4.83, "values_are": "means over the cells", "cells_without_a_result": 0, "barrier_standard_error_eV": 0.17, "barrier_standard_error_is": "from the 0.17 eV by which such a contact's cells usually scatter", "chemical_potentials_against_the_elements_eV": {"C": 0.0, "Ti": -0.6, "Ge": -0.3}, "cells": [{"contact_face": "(010)", "contact_strains_percent": [-0.0, -0.3], "area_angstrom2": 22.0, "formula": "C64Ge12N8Ti7", "electron_barrier_eV": 0.48, "hole_barrier_eV": 4.82, "interface_energy_J_per_m2": 4.61, "k_mesh": [6, 6, 1], "largest_force_eV_per_angstrom": 0.167, "relaxation_settled": false, "thickest_mixed_layer_angstrom": 0.0, "contact_atoms": 19, "contact_atoms_over_3.6_angstrom_from_the_semiconductors": 18, "structure_from_the_learned_potential": {"lattice_angstrom": [[5.035, 0.0, 0.0], [-2.518, 4.361, 0.0], [-1.297, 0.629, 33.877]], "species": ["Ti", "Ge", "Ge", "Ti", "N", "N", "N", "N", "C", "C", "C", "C", "C", "C", "C", "C", "C", "C", "C", "C", "C", "C", "C", "C", "C", "C", "C", "C", "C", "C", "C", "C", "C", "C", "C", "C", "C", "C", "C", "C", "C", "C", "C", "C", "C", "C", "C", "C", "C", "C", "C", "C", "C", "C", "C", "C", "C", "C", "C", "C", "C", "C", "C", "C", "C", "C", "C", "C", "C", "C", "C", "C", "N", "N", "N", "N", "Ti", "Ge", "Ge", "Ti", "Ge", "Ge", "Ti", "Ge", "Ge", "Ti", "Ge", "Ge", "Ti", "Ge", "Ge"], "cartesian_positions_angstrom": [[1.168, 3.676, -12.612], [2.428, 1.493, -11.738], [-1.361, 3.665, -11.348], [-0.074, 1.492, -10.566], [0.014, 2.88, -8.477], [3.798, 0.734, -8.489], [1.248, 0.74, -8.469], [2.531, 2.91, -8.451], [1.282, 3.625, -7.954], [2.521, 1.472, -7.955], [-1.256, 3.632, -7.948], [0.006, 1.449, -7.9], [2.521, 1.452, -6.42], [1.258, 3.64, -6.419], [-1.255, 3.637, -6.416], [0.002, 1.456, -6.399], [0.0, 4.364, -5.911], [3.776, 2.184, -5.904], [1.264, 2.184, -5.909], [5.038, 0.001, -5.906], [3.777, 2.184, -4.364], [0.001, 4.363, -4.366], [1.262, 2.184, -4.364], [2.518, 4.364, -4.362], [1.262, 0.729, -3.854], [0.001, 2.91, -3.855], [3.776, 0.73, -3.858], [2.52, 2.91, -3.856], [1.259, 0.727, -2.313], [0.0, 2.907, -2.313], [3.777, 0.727, -2.313], [2.518, 2.907, -2.313], [2.518, 1.454, -1.799], [1.259, 3.634, -1.799], [0.0, 1.454, -1.799], [-1.259, 3.634, -1.799], [2.518, 1.454, -0.257], [1.259, 3.634, -0.257], [0.0, 1.454, -0.257], [-1.259, 3.634, -0.257], [-1.259, 2.18, 0.257], [-2.518, 4.361, 0.257], [1.259, 2.18, 0.257], [0.0, 4.361, 0.257], [-1.259, 2.18, 1.799], [-2.518, 4.361, 1.799], [1.259, 2.18, 1.799], [0.0, 4.361, 1.799], [0.0, 2.907, 2.313], [1.259, 0.727, 2.313], [2.518, 2.907, 2.313], [3.777, 0.727, 2.313], [0.001, 2.905, 3.858], [1.261, 0.729, 3.857], [2.519, 2.909, 3.856], [3.776, 0.725, 3.855], [-0.001, 1.449, 4.365], [-1.256, 3.634, 4.367], [1.258, 3.635, 4.369], [2.521, 1.455, 4.372], [-0.0, 1.449, 5.909], [-1.262, 3.631, 5.913], [1.264, 3.636, 5.912], [2.521, 1.454, 5.912], [1.257, 2.179, 6.408], [-2.512, 4.358, 6.435], [2.514, -0.005, 6.424], [-1.255, 2.181, 6.432], [1.269, 2.178, 7.909], [5.03, 0.002, 7.969], [3.789, 2.173, 7.969], [2.541, 0.008, 7.961], [3.78, 0.73, 8.462], [1.269, 0.743, 8.49], [2.506, 2.889, 8.484], [0.032, 2.899, 8.498], [1.155, 2.125, 10.585], [2.381, 4.315, 11.361], [3.653, 2.123, 11.739], [-0.125, 4.302, 12.621], [1.142, 2.126, 13.372], [2.395, 4.307, 14.039], [3.654, 2.127, 14.757], [-0.12, 4.305, 15.465], [1.136, 2.123, 16.258], [2.394, 4.305, 16.944], [3.656, 2.124, 17.63], [-0.126, 4.306, 18.422], [1.133, 2.124, 19.128], [2.394, 4.301, 19.853], [3.655, 2.12, 20.523]]}, "structure_relaxed_in_r2scan": {"lattice_angstrom": [[5.035, 0.0, 0.0], [-2.518, 4.361, 0.0], [-1.22, 1.065, 35.588]], "species": ["Ti", "Ge", "Ge", "Ti", "N", "N", "N", "N", "C", "C", "C", "C", "C", "C", "C", "C", "C", "C", "C", "C", "C", "C", "C", "C", "C", "C", "C", "C", "C", "C", "C", "C", "C", "C", "C", "C", "C", "C", "C", "C", "C", "C", "C", "C", "C", "C", "C", "C", "C", "C", "C", "C", "C", "C", "C", "C", "C", "C", "C", "C", "C", "C", "C", "C", "C", "C", "C", "C", "C", "C", "C", "C", "N", "N", "N", "N", "Ti", "Ge", "Ge", "Ti", "Ge", "Ge", "Ti", "Ge", "Ge", "Ti", "Ge", "Ge", "Ti", "Ge", "Ge"], "cartesian_positions_angstrom": [[0.886, 3.383, -13.639], [2.13, 1.193, -12.865], [-1.66, 3.369, -12.029], [-0.39, 1.191, -11.914], [-0.003, 2.908, -8.47], [3.778, 0.728, -8.491], [1.254, 0.731, -8.474], [2.512, 2.904, -8.467], [1.257, 3.633, -7.973], [2.515, 1.454, -7.972], [-1.265, 3.635, -7.973], [-0.002, 1.458, -7.968], [2.518, 1.452, -6.428], [1.257, 3.635, -6.428], [-1.261, 3.633, -6.428], [-0.002, 1.452, -6.427], [-0.002, 4.359, -5.915], [3.776, 2.18, -5.914], [1.258, 2.18, -5.916], [5.034, -0.001, -5.914], [3.776, 2.181, -4.37], [-0.0, 4.36, -4.371], [1.26, 2.18, -4.371], [2.516, 4.362, -4.371], [1.258, 0.727, -3.856], [0.001, 2.906, -3.856], [3.776, 0.727, -3.855], [2.517, 2.909, -3.856], [1.259, 0.727, -2.313], [0.0, 2.907, -2.313], [3.777, 0.727, -2.313], [2.518, 2.907, -2.313], [2.518, 1.454, -1.799], [1.259, 3.634, -1.799], [0.0, 1.454, -1.799], [-1.259, 3.634, -1.799], [2.518, 1.454, -0.257], [1.259, 3.634, -0.257], [0.0, 1.454, -0.257], [-1.259, 3.634, -0.257], [-1.259, 2.18, 0.257], [-2.518, 4.361, 0.257], [1.259, 2.18, 0.257], [0.0, 4.361, 0.257], [-1.259, 2.18, 1.799], [-2.518, 4.361, 1.799], [1.259, 2.18, 1.799], [0.0, 4.361, 1.799], [0.0, 2.907, 2.313], [1.259, 0.727, 2.313], [2.518, 2.907, 2.313], [3.777, 0.727, 2.313], [-0.001, 2.905, 3.857], [1.258, 0.721, 3.855], [2.518, 2.904, 3.855], [3.778, 0.722, 3.854], [0.002, 1.45, 4.369], [-1.26, 3.63, 4.371], [1.26, 3.63, 4.37], [2.518, 1.449, 4.368], [-0.0, 1.452, 5.912], [-1.26, 3.631, 5.913], [1.256, 3.631, 5.914], [2.516, 1.449, 5.914], [1.257, 2.178, 6.424], [-2.518, 4.358, 6.426], [2.515, -0.007, 6.43], [-1.258, 2.18, 6.426], [1.261, 2.176, 7.96], [5.03, 0.002, 7.971], [3.77, 2.17, 7.968], [2.52, 0.006, 7.974], [3.767, 0.731, 8.452], [1.26, 0.736, 8.472], [2.508, 2.898, 8.466], [0.005, 2.9, 8.5], [0.888, 2.308, 11.416], [2.116, 4.498, 11.603], [3.404, 2.302, 12.437], [-0.346, 4.461, 13.181], [0.906, 2.28, 14.047], [2.165, 4.461, 14.646], [3.424, 2.28, 15.37], [-0.345, 4.455, 16.093], [0.916, 2.273, 16.859], [2.178, 4.452, 17.544], [3.435, 2.27, 18.25], [-0.338, 4.45, 19.012], [0.918, 2.268, 19.776], [2.178, 4.447, 20.437], [3.438, 2.268, 21.068]]}}], "notes_on_the_results": {"notes": ["the relaxation of cell 1 stopped before it had settled, so those values aren't a fully relaxed interface's", "the search could add or remove atoms at the chemical potentials given, as if from a reservoir, and the interface energy includes what that gained; had the two crystals been their only source, with pure elements left over, the same cells would give 4.83 J/m², or less if those elements reacted in turn"]}, "run_times": ["structure search with the learned potential PET-MAD, 2 runs (91 to 94 atoms): 814 to 878 s each on 16 vCPUs (AMD EPYC).", "r²SCAN relaxation in our DFT code (91 atoms): 505 s on 16 vCPUs (Intel Xeon).", "r²SCAN single point in our DFT code (91 atoms): 116 s on 16 vCPUs (AMD EPYC)."]}